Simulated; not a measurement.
{"formula": "Y12Ge5S28", "space_group": "P1", "property": "electric field gradients and quadrupole couplings", "method": {"name": "r²SCAN", "program": "dft", "known_error": "In our tests on 74 crystals, 83 quadrupole couplings of various elements lay typically 10% from the measured ones, and within 25% four times in five, though small ones can be far off."}, "notes": ["The gradients are for atoms at rest. Vzz is the tensor's principal value of largest size. A coupling is the size of eQVzz/h, for the isotope's tabulated quadrupole moment Q (Stone, IAEA, INDC(NDS)-0833, 2021). A site's number counts its element's sites in the structure's order.", "The remaining notes are on the crystal's structure and ground state.", "The gap in r²SCAN is typically 20 to 30% too narrow, by our tests."], "caution": "Some of these results are doubtful; see the notes after them.", "structure": {"cell": {"a": 9.775, "b": 11.385, "c": 11.401, "alpha": 62, "beta": 64.61, "gamma": 64.59}, "sites": [["Y", "1a", 0, 0, 0], ["Y", "1a", 0.0026, 0.4674, 0.5137], ["Y", "1a", 0.0721, 0.7038, 0.7107], ["Y", "1a", 0.0826, 0.1915, 0.2282], ["Y", "1a", 0.3536, 0.6536, 0.2114], ["Y", "1a", 0.3556, 0.173, 0.6713], ["Y", "1a", 0.4336, 0.8936, 0.3876], ["Y", "1a", 0.4448, 0.3501, 0.9145], ["Y", "1a", 0.5632, 0.2307, 0.2699], ["Y", "1a", 0.586, 0.7404, 0.7443], ["Y", "1a", 0.853, 0.6101, 0.1669], ["Y", "1a", 0.8668, 0.1335, 0.6317], ["Ge", "1a", 0.2201, 0.6429, 0.9899], ["Ge", "1a", 0.5504, 0.511, 0.4648], ["Ge", "1a", 0.5543, 0.0003, 0.9526], ["Ge", "1a", 0.8844, 0.4297, 0.8724], ["Ge", "1a", 0.8852, 0.9281, 0.3689], ["S", "1a", 0.0633, 0.162, 0.7281], ["S", "1a", 0.0681, 0.6525, 0.2273], ["S", "1a", 0.1159, 0.9552, 0.5238], ["S", "1a", 0.1206, 0.4372, 0.7224], ["S", "1a", 0.1205, 0.4542, 0.0281], ["S", "1a", 0.1226, 0.9347, 0.2183], ["S", "1a", 0.316, 0.1494, 0.9432], ["S", "1a", 0.3168, 0.6687, 0.46], ["S", "1a", 0.317, 0.8234, 0.9462], ["S", "1a", 0.3186, 0.3683, 0.4267], ["S", "1a", 0.3552, 0.635, 0.764], ["S", "1a", 0.3798, 0.1571, 0.2074], ["S", "1a", 0.4639, 0.4817, 0.0563], ["S", "1a", 0.4752, 0.9806, 0.5473], ["S", "1a", 0.5492, 0.3223, 0.6481], ["S", "1a", 0.5536, 0.8174, 0.1433], ["S", "1a", 0.637, 0.4696, 0.2678], ["S", "1a", 0.6479, 0.9665, 0.753], ["S", "1a", 0.6874, 0.6416, 0.4335], ["S", "1a", 0.7092, 0.1202, 0.9137], ["S", "1a", 0.7373, 0.4595, 0.751], ["S", "1a", 0.7443, 0.9628, 0.2402], ["S", "1a", 0.791, 0.6285, 0.9094], ["S", "1a", 0.792, 0.1248, 0.4096], ["S", "1a", 0.8785, 0.2483, 0.0647], ["S", "1a", 0.8921, 0.7352, 0.5506], ["S", "1a", 0.9534, 0.34, 0.3972], ["S", "1a", 0.9863, 0.8033, 0.9277]], "relaxed_in": "r²SCAN", "starting_structure": "a calculated one from the Alexandria database"}, "values": {"sites": {"Y1": {"Vzz_1e21_V_per_m2": -5.61, "asymmetry": 0.48}, "Y2": {"Vzz_1e21_V_per_m2": 6.11, "asymmetry": 0.77}, "Y3": {"Vzz_1e21_V_per_m2": -4.98, "asymmetry": 0.69}, "Y4": {"Vzz_1e21_V_per_m2": 5.97, "asymmetry": 0.9}, "Y5": {"Vzz_1e21_V_per_m2": -5.18, "asymmetry": 0.29}, "Y6": {"Vzz_1e21_V_per_m2": -5.11, "asymmetry": 0.26}, "Y7": {"Vzz_1e21_V_per_m2": -4.81, "asymmetry": 0.44}, "Y8": {"Vzz_1e21_V_per_m2": -4.36, "asymmetry": 0.5}, "Y9": {"Vzz_1e21_V_per_m2": 6.12, "asymmetry": 0.83}, "Y10": {"Vzz_1e21_V_per_m2": -4.88, "asymmetry": 0.62}, "Y11": {"Vzz_1e21_V_per_m2": -5.94, "asymmetry": 0.16}, "Y12": {"Vzz_1e21_V_per_m2": -5.22, "asymmetry": 0.52}, "Ge1": {"Vzz_1e21_V_per_m2": 1.3, "asymmetry": 0.44, "isotope": "73Ge", "quadrupole_coupling_size_MHz": 6.16, "highest_NQR_line_MHz": 1.01}, "Ge2": {"Vzz_1e21_V_per_m2": -2.86, "asymmetry": 0.27, "isotope": "73Ge", "quadrupole_coupling_size_MHz": 13.6, "highest_NQR_line_MHz": 2.25}, "Ge3": {"Vzz_1e21_V_per_m2": -2.16, "asymmetry": 0.6, "isotope": "73Ge", "quadrupole_coupling_size_MHz": 10.2, "highest_NQR_line_MHz": 1.66}, "Ge4": {"Vzz_1e21_V_per_m2": -1.51, "asymmetry": 0.32, "isotope": "73Ge", "quadrupole_coupling_size_MHz": 7.16, "highest_NQR_line_MHz": 1.18}, "Ge5": {"Vzz_1e21_V_per_m2": -1.19, "asymmetry": 0.5, "isotope": "73Ge", "quadrupole_coupling_size_MHz": 5.64, "highest_NQR_line_MHz": 0.92}, "S1": {"Vzz_1e21_V_per_m2": -3.84, "asymmetry": 0.78, "Vzz_axis": "at 69° to its shortest bond (to Y)", "isotope": "33S", "quadrupole_coupling_size_MHz": 6.44, "highest_NQR_line_MHz": 3.53}, "S2": {"Vzz_1e21_V_per_m2": 9.69, "asymmetry": 0.36, "Vzz_axis": "towards a neighbouring Ge", "isotope": "33S", "quadrupole_coupling_size_MHz": 16.3, "highest_NQR_line_MHz": 8.3}, "S3": {"Vzz_1e21_V_per_m2": -3.99, "asymmetry": 0.9, "Vzz_axis": "at 67° to its shortest bond (to Y)", "isotope": "33S", "quadrupole_coupling_size_MHz": 6.69, "highest_NQR_line_MHz": 3.77}, "S4": {"Vzz_1e21_V_per_m2": 13.3, "asymmetry": 0.13, "Vzz_axis": "towards a neighbouring Ge", "isotope": "33S", "quadrupole_coupling_size_MHz": 22.4, "highest_NQR_line_MHz": 11.2}, "S5": {"Vzz_1e21_V_per_m2": 8.88, "asymmetry": 0.44, "Vzz_axis": "towards a neighbouring Ge", "isotope": "33S", "quadrupole_coupling_size_MHz": 14.9, "highest_NQR_line_MHz": 7.69}, "S6": {"Vzz_1e21_V_per_m2": 12.8, "asymmetry": 0.08, "Vzz_axis": "towards a neighbouring Ge", "isotope": "33S", "quadrupole_coupling_size_MHz": 21.4, "highest_NQR_line_MHz": 10.7}, "S7": {"Vzz_1e21_V_per_m2": 13.4, "asymmetry": 0.22, "Vzz_axis": "towards a neighbouring Ge", "isotope": "33S", "quadrupole_coupling_size_MHz": 22.5, "highest_NQR_line_MHz": 11.3}, "S8": {"Vzz_1e21_V_per_m2": 12.8, "asymmetry": 0.2, "Vzz_axis": "towards a neighbouring Ge", "isotope": "33S", "quadrupole_coupling_size_MHz": 21.4, "highest_NQR_line_MHz": 10.8}, "S9": {"Vzz_1e21_V_per_m2": 10.2, "asymmetry": 0.17, "Vzz_axis": "towards a neighbouring Ge", "isotope": "33S", "quadrupole_coupling_size_MHz": 17.2, "highest_NQR_line_MHz": 8.62}, "S10": {"Vzz_1e21_V_per_m2": -3.04, "asymmetry": 0.94, "Vzz_axis": "at 71° to its shortest bond (to Y)", "isotope": "33S", "quadrupole_coupling_size_MHz": 5.1, "highest_NQR_line_MHz": 2.9}, "S11": {"Vzz_1e21_V_per_m2": 10.4, "asymmetry": 0.17, "Vzz_axis": "towards a neighbouring Ge", "isotope": "33S", "quadrupole_coupling_size_MHz": 17.5, "highest_NQR_line_MHz": 8.77}, "S12": {"Vzz_1e21_V_per_m2": -3.19, "asymmetry": 0.79, "Vzz_axis": "at 66° to its shortest bond (to Y)", "isotope": "33S", "quadrupole_coupling_size_MHz": 5.35, "highest_NQR_line_MHz": 2.94}, "S13": {"Vzz_1e21_V_per_m2": 9.62, "asymmetry": 0.46, "Vzz_axis": "towards a neighbouring Ge", "isotope": "33S", "quadrupole_coupling_size_MHz": 16.1, "highest_NQR_line_MHz": 8.35}, "S14": {"Vzz_1e21_V_per_m2": -4.05, "asymmetry": 0.84, "Vzz_axis": "at 67° to its shortest bond (to Y)", "isotope": "33S", "quadrupole_coupling_size_MHz": 6.8, "highest_NQR_line_MHz": 3.78}, "S15": {"Vzz_1e21_V_per_m2": 14.3, "asymmetry": 0.05, "Vzz_axis": "towards a neighbouring Ge", "isotope": "33S", "quadrupole_coupling_size_MHz": 24.0, "highest_NQR_line_MHz": 12.0}, "S16": {"Vzz_1e21_V_per_m2": 14.1, "asymmetry": 0.06, "Vzz_axis": "towards a neighbouring Ge", "isotope": "33S", "quadrupole_coupling_size_MHz": 23.7, "highest_NQR_line_MHz": 11.9}, "S17": {"Vzz_1e21_V_per_m2": 13.9, "asymmetry": 0.09, "Vzz_axis": "towards a neighbouring Ge", "isotope": "33S", "quadrupole_coupling_size_MHz": 23.4, "highest_NQR_line_MHz": 11.7}, "S18": {"Vzz_1e21_V_per_m2": 12.7, "asymmetry": 0.18, "Vzz_axis": "towards a neighbouring Ge", "isotope": "33S", "quadrupole_coupling_size_MHz": 21.2, "highest_NQR_line_MHz": 10.7}, "S19": {"Vzz_1e21_V_per_m2": 13.1, "asymmetry": 0.16, "Vzz_axis": "towards a neighbouring Ge", "isotope": "33S", "quadrupole_coupling_size_MHz": 22.0, "highest_NQR_line_MHz": 11.1}, "S20": {"Vzz_1e21_V_per_m2": 13.2, "asymmetry": 0.2, "Vzz_axis": "towards a neighbouring Ge", "isotope": "33S", "quadrupole_coupling_size_MHz": 22.1, "highest_NQR_line_MHz": 11.1}, "S21": {"Vzz_1e21_V_per_m2": 12.9, "asymmetry": 0.07, "Vzz_axis": "towards a neighbouring Ge", "isotope": "33S", "quadrupole_coupling_size_MHz": 21.7, "highest_NQR_line_MHz": 10.9}, "S22": {"Vzz_1e21_V_per_m2": 13.2, "asymmetry": 0.15, "Vzz_axis": "towards a neighbouring Ge", "isotope": "33S", "quadrupole_coupling_size_MHz": 22.2, "highest_NQR_line_MHz": 11.2}, "S23": {"Vzz_1e21_V_per_m2": 12.4, "asymmetry": 0.11, "Vzz_axis": "towards a neighbouring Ge", "isotope": "33S", "quadrupole_coupling_size_MHz": 20.8, "highest_NQR_line_MHz": 10.4}, "S24": {"Vzz_1e21_V_per_m2": 13.7, "asymmetry": 0.15, "Vzz_axis": "towards a neighbouring Ge", "isotope": "33S", "quadrupole_coupling_size_MHz": 22.9, "highest_NQR_line_MHz": 11.5}, "S25": {"Vzz_1e21_V_per_m2": 13.2, "asymmetry": 0.09, "Vzz_axis": "towards a neighbouring Ge", "isotope": "33S", "quadrupole_coupling_size_MHz": 22.2, "highest_NQR_line_MHz": 11.1}, "S26": {"Vzz_1e21_V_per_m2": 13.6, "asymmetry": 0.09, "Vzz_axis": "towards a neighbouring Ge", "isotope": "33S", "quadrupole_coupling_size_MHz": 22.8, "highest_NQR_line_MHz": 11.4}, "S27": {"Vzz_1e21_V_per_m2": -3.24, "asymmetry": 0.77, "Vzz_axis": "at 64° to its shortest bond (to Y)", "isotope": "33S", "quadrupole_coupling_size_MHz": 5.44, "highest_NQR_line_MHz": 2.97}, "S28": {"Vzz_1e21_V_per_m2": 10.5, "asymmetry": 0.19, "Vzz_axis": "towards a neighbouring Ge", "isotope": "33S", "quadrupole_coupling_size_MHz": 17.7, "highest_NQR_line_MHz": 8.88}}}, "ground_state": {"method": "r²SCAN", "program": "dft", "energy_above_hull_meV_per_atom": 14, "magnetic_order": "none"}, "notes_on_the_results": {"notes": ["By Löwdin's projections, S15's p orbital along the axis of Vzz holds 1.30 electrons, and the two across it 1.70 each on average; S16's p orbital along the axis of Vzz holds 1.31 electrons, and the two across it 1.70 each on average; S17's p orbital along the axis of Vzz holds 1.32 electrons, and the two across it 1.66 each on average. These counts move charge from anions to cations, so they compare only between sites with like neighbours, and to about 0.03 electron. In our tests such counts followed large changes of a gradient, but not always those of about 10%.", "Where the asymmetry is near 1, Vzz's sign and axis say little."]}, "run_times": {"this_property": ["r²SCAN single point with electric field gradients (45 atoms, 48 k-points): 58 s on 16 vCPUs (AMD EPYC).", "r²SCAN single point (45 atoms, 48 k-points): 2.1 min on 16 vCPUs (AMD EPYC).", "Together these used 49 vCPU-minutes."]}}